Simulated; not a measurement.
{"formula": "MnPt5Ag2", "space_group": "I4/mmm", "property": "plasma frequency and Fermi velocity", "method": {"name": "r²SCAN", "program": "The DFT code and BoltzTraP2 26.3.1", "known_error": "In our tests on 28 metals, its plasma frequencies missed the measured ones by 13% in the median and were mostly too high, most of all in the magnets Fe and FeSn, at 1.7 and 2.6 times the measured."}, "notes": ["BoltzTraP2 interpolated the bands from 2669 irreducible k-points. The sums over the Fermi surface are at 300 K, without spin–orbit coupling. The plasma frequency is Drude's, unscreened. All electrons are taken to have one mean free path λ, which isn't calculated. Correlations that make electrons heavier are left out.", "These are the figures of the magnetic order that is given, and can change much with that order.", "The remaining notes are on the crystal's structure and ground state.", "A non-collinear magnetic order, of which none was calculated, may be lower.", "r²SCAN can give a metal moments that are too large, or that the real one lacks, and can choose the wrong order."], "caution": "The crystal's structure or ground state is in some doubt; see the notes after the results.", "values": {"plasma_frequency_eV": 4.54, "rms_fermi_velocity_1e5_m_per_s": 4.54, "resistivity_times_mean_free_path_1e-16_ohm_m2": 13.3, "lowest_plasma_frequency_eV": 3.2, "highest_plasma_frequency_eV": 5.08, "resistivity_times_mean_free_path_along_best_axis_1e-16_ohm_m2": 10.7, "resistivity_times_mean_free_path_along_worst_axis_1e-16_ohm_m2": 26.7, "spin_polarisation_of_current_percent": 25}, "structure": {"cell": {"a": 3.946, "c": 16.026}, "sites": [["Mn", "2a", 0, 0, 0], ["Pt", "2b", 0, 0, 0.5], ["Pt", "8g", 0, 0.5, 0.1187], ["Ag", "4e", 0, 0, 0.2507]], "relaxed_in": "r²SCAN", "starting_structure": "a calculated one from the Alexandria database"}, "ground_state": {"method": "r²SCAN", "program": "dft", "energy_above_hull_meV_per_atom": 52, "magnetic_order": "ferromagnetic", "kind_of_order_is_decided_in_this_method": false}, "notes_on_the_results": {"notes": ["The plasma frequency is 5.08 eV in the ab plane and 3.20 along c, with a root mean square of 4.54.", "The resistivity times λ is 10.7 × 10⁻¹⁶ Ω m² in the ab plane and 26.7 along c, with a harmonic mean of 13.3.", "The mean plasma frequency is 3.59 eV for the majority spin and 2.79 eV for the minority spin, which add in squares. In these sums the two spins have 0.25 and 0.35 states per eV and atom, with root-mean-square velocities of 5.52 and 3.66 × 10⁵ m/s. With one relaxation time, the current's spin polarisation is 25%, in favour of the majority spin.", "The remaining notes are on the crystal's structure and ground state.", "The magnetic order is undecided, since the lowest states are too close to rank with confidence."]}, "run_times": {"this_property": ["r²SCAN single point with band energies, 16 runs (8 atoms, 1,152 k-points, spin-polarised): from 16 s (bands at 65 k-points) to 53 s (bands at 445 k-points) on 16 vCPUs, summing to 7.8 min.", "BoltzTraP2, band interpolation and Boltzmann transport, 5 runs (8 atoms): from 13 s (14 bands, 65 irreducible k-points) to 83 s (15 bands, 2,669 irreducible k-points) on 4 vCPUs (Intel Xeon), summing to 2.8 min.", "Together these used 2.3 vCPU-hours."]}}